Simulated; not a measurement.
{"material": "Pnma LaYO₃(100) on Im-3m Fe(100)", "what": "A dielectric film's permittivity, and the inverse capacitance of its ideal interface, calculated in r²SCAN+rVV10", "check_against_measurements": "The interface capacitance from this method failed its check against measurements, so it is only an ideal, abrupt interface's and shouldn't be taken for a real device's. On six measured capacitors it did worse than guessing, being about 60 m²/F too low for two of amorphous Al₂O₃, for which sapphire stood in, and from 7 too low to 9 too high for the others. The permittivities were far better than guessing, but also missed the bars that were set beforehand: the static one through a few crystals with soft modes, and the electronic one narrowly.", "cell": {"method": "Both lattices are from r²SCAN+rVV10 in VASP, and the electrode is strained to fit the film. This is the pair's smallest fit, whose faces needn't be those that would grow. The learned potential PET-MAD, with D3's dispersion, relaxed 32 placings and chose the endings and how the two lie. The potential has no spin, so it held the electrode rigid, with stand-ins for any Fe or Co. r²SCAN+rVV10 in our DFT code then relaxed the stack to 0.01 eV/Å, within any symmetry that it nearly had, and with the electrode's last 3 Å held where that potential left it. In DFT the electrode started as a ferromagnet. It wasn't searched for unstable modes, and nothing tests whether the two would react.", "film": {"bulk_lattice_lengths_A": [6.075, 8.487, 5.868], "atoms": 80, "thickness_between_outer_atoms_A": 23.1, "plane_at_the_interface_before_relaxing": "2 O"}, "electrode": {"bulk_lattice_lengths_A": [2.855, 2.855, 2.855], "atoms": 42, "thickness_between_outer_atoms_A": 8.6, "plane_at_the_interface_before_relaxing": "6 Fe", "strain_in_the_plane": "+2.8% and −0.9%"}, "shortest_distance_across": "1.93 Å, from the electrode's Fe to the film's O"}, "definitions": "The permittivity is along the film's normal. For a film of thickness t, 1/C per area is t/(ε ε₀) plus this one interface's inverse capacitance, and a capacitor's other interface adds its own. t counts from where the film would begin if all its atoms had the density of its middle, and each Å by which that plane is moved into the film adds 11.29/ε m²/F. A negative value only means that the film acts thinner than t. The added oxide thickness is the same quantity in Å of SiO₂. The electrode's imperfect screening is included. A small part of that, the Fermi level's rise within its bands, was worked out from its levels outside the program. Here t counts from 1.02 Å above the electrode's highest atom. Our DFT code's own output counts t from the input's dielectric_boundary, midway between the two sides, and lacks that small part, so it prints another value.", "with_relaxed_ions": {"method": "r²SCAN+rVV10, on 5×3 k-points with 0.15 eV of Gaussian smearing. A charged sheet over the film draws in 3×10¹² holes per cm², and the values come from a straight line through the potential's change in the film. The ions relax in its field, at 0 K, with the film free along its normal and in shear but clamped in its plane. Constant forces cancel those that the first relaxation left. Electrons were tried first, with frozen ions, and gave no value.", "program": "Our DFT code (PAW, 500 eV)", "known_error": "The permittivity was a median of 4% from measurements at room temperature, on 39 crystals, but four of the five measured above 30 came out 18 to 110% too high. The inverse capacitance failed its check, and in trials on about 40 stacks a thicker film, a tighter relaxation or an electrode's finer k-mesh moved it by up to 0.8 m²/F, but for one that then fell into another structure.", "warnings": ["Some of these results are doubtful; see the notes after them."], "moment_of_the_cell_bohr_magnetons": 116.9, "errors_from_the_lines_bend_and_any_leak_alone": {"permittivity": 0.9, "inverse_capacitance_m2_per_F": 0.2}, "static_permittivity": 27.1, "inverse_interface_capacitance_m2_per_F": -0.2, "added_oxide_thickness_A": -0.1, "notes_on_the_results": {"warnings": ["The gate stack's results may be inaccurate because the permittivity varies by 3.4% near the middle of the film. Use a thicker film of one material."]}}, "with_frozen_ions": {"method": "r²SCAN+rVV10, on 5×3 k-points with 0.15 eV of Gaussian smearing. A charged sheet over the film draws in 3×10¹² holes per cm², and the values come from a straight line through the potential's change in the film. The ions are frozen. Electrons were tried first, with frozen ions, and gave no value.", "program": "Our DFT code (PAW, 500 eV)", "known_error": "The permittivity was 5% too high on average, against 36 measured crystals. This inverse capacitance wasn't compared with measurements. A k-mesh twice as fine moved it by up to 0.3 m²/F on ten electrodes. VASP repeated it within 0.5 on five of the six stacks that had a value in both codes.", "moment_of_the_cell_bohr_magnetons": 116.9, "errors_from_the_lines_bend_and_any_leak_alone": {"permittivity": 0.007, "inverse_capacitance_m2_per_F": 0.05}, "electronic_permittivity": 4.32, "inverse_interface_capacitance_m2_per_F": -1.5, "added_oxide_thickness_A": -0.5}, "bulk_crystal": {"method": "The dielectric response of the film's bulk crystal in r²SCAN+rVV10, along the film's normal, at 0 K and in a fixed cell", "program": "our DFT code", "known_error": "Against measurements, the electronic value was 5% too high on average (41 crystals). The static one was a median of 5% off (43), but up to 60% too high where a mode is soft, and over three times too high in rutile.", "warnings": ["Some of these results are doubtful; see the notes after them."], "pressure_at_this_lattice_GPa": 0.1, "static_permittivity": 27.6, "electronic_permittivity": 4.32, "notes_on_the_results": {"warnings": ["The static dielectric tensor may be off by 0.3% because a polar mode is soft. Rerun with .accuracy('high') and without any SCF tolerance, then compare the two tensors."]}}, "structure": {"about": "As relaxed above. The first 80 atoms are the film's.", "cell_in_the_plane_A": [[5.868, 0.0], [0.0, 8.487]], "symbols": "O O O La Y Y La O O O O O O La Y Y La O O O O O O La Y Y La O O O O O O La Y Y La O O O O O O La Y Y La O O O O O O La Y Y La O O O O O O La Y Y La O O O O O O La Y Y La O O O Fe Fe Fe Fe Fe Fe Fe Fe Fe Fe Fe Fe Fe Fe Fe Fe Fe Fe Fe Fe Fe Fe Fe Fe Fe Fe Fe Fe Fe Fe Fe Fe Fe Fe Fe Fe Fe Fe Fe Fe Fe Fe", "positions_A": "4.95 4.28 39.20; 4.95 0.33 39.20; 2.12 2.30 38.78; 5.64 6.55 38.53; 2.93 0.28 38.37; 2.93 4.32 38.37; -0.11 2.30 38.26; 3.37 6.55 38.20; 1.11 5.04 37.19; 1.11 8.05 37.19; 3.84 3.89 36.50; 3.84 0.72 36.50; 0.61 2.30 35.81; 2.63 6.55 35.73; -0.14 0.20 35.41; -0.14 4.41 35.41; 2.86 2.30 35.05; 4.98 6.55 35.20; 1.61 5.02 34.17; 1.61 8.07 34.17; 4.59 3.84 33.54; 4.59 0.76 33.54; 2.02 2.30 32.71; -0.03 6.55 32.70; 2.79 0.17 32.35; 2.79 4.44 32.35; 5.62 2.30 32.05; 3.56 6.55 32.01; 0.98 5.03 31.17; 0.98 8.06 31.17; 3.91 3.84 30.50; 3.91 0.77 30.49; 0.61 2.30 29.68; 2.69 6.55 29.62; -0.15 0.18 29.32; -0.15 4.43 29.32; 2.88 2.30 29.01; 4.95 6.54 28.95; 1.66 5.00 28.14; 1.66 8.08 28.14; 4.59 3.84 27.46; 4.60 0.76 27.45; 2.02 2.30 26.64; -0.06 6.55 26.58; 2.79 0.18 26.28; 2.79 4.42 26.28; 5.63 2.30 25.97; 3.54 6.54 25.91; 0.98 5.01 25.10; 0.98 8.08 25.09; 3.92 3.83 24.43; 3.91 0.76 24.42; 0.62 2.30 23.59; 2.69 6.55 23.54; -0.15 0.18 23.24; -0.15 4.42 23.24; 2.89 2.30 22.93; 4.95 6.54 22.88; 1.64 5.02 22.05; 1.64 8.07 22.03; 4.54 3.82 21.43; 4.57 0.75 21.40; 2.05 2.30 20.50; -0.04 6.56 20.50; 2.79 8.66 20.20; 2.78 4.43 20.21; 5.60 2.31 19.89; 3.55 6.54 19.83; 0.96 5.02 19.02; 1.01 8.05 18.95; 4.04 3.85 18.41; 4.00 0.72 18.38; 0.56 2.29 17.63; 2.74 6.54 17.51; -0.11 0.18 17.08; -0.09 4.44 17.11; 2.80 2.33 17.07; 4.96 6.57 16.66; 1.98 4.58 16.40; 1.88 8.31 16.11; 4.72 6.96 6.00; 0.32 5.55 7.41; 4.72 6.96 8.83; 0.32 5.54 10.24; 4.73 6.94 11.64; 0.32 5.56 13.10; 4.74 6.85 14.61; 4.72 4.13 6.00; 0.32 2.72 7.41; 4.72 4.13 8.83; 0.33 2.72 10.25; 4.72 4.12 11.67; 0.40 2.73 13.10; 4.67 4.02 14.29; 4.72 1.30 6.00; 0.32 8.38 7.41; 4.72 1.30 8.83; 0.32 8.38 10.24; 4.73 1.33 11.66; 0.28 8.34 13.07; 4.72 1.37 14.32; 1.79 6.96 6.00; 3.26 5.55 7.41; 1.79 6.96 8.83; 3.26 5.54 10.24; 1.78 6.96 11.66; 3.26 5.60 13.07; 1.79 7.09 14.48; 1.79 4.13 6.00; 3.26 2.72 7.41; 1.79 4.13 8.83; 3.25 2.72 10.24; 1.79 4.15 11.67; 3.17 2.70 13.08; 1.84 4.29 14.50; 1.79 1.30 6.00; 3.26 8.38 7.41; 1.79 1.30 8.83; 3.26 8.38 10.24; 1.78 1.29 11.65; 3.31 8.34 13.04; 1.77 1.10 14.42"}, "run_times": ["structure search with the learned potential PET-MAD and D3 (122 atoms): 135 s on 16 vCPUs (Intel Xeon).", "r²SCAN+rVV10 relaxation of the stack in our DFT code (122 atoms): 1,650 s on 32 vCPUs (AMD EPYC).", "r²SCAN+rVV10 gating of the stack with frozen ions in our DFT code, 2 runs (122 atoms): 1,483 to 1,805 s each on 32 vCPUs (AMD EPYC).", "r²SCAN+rVV10 gating of the stack with relaxed ions in our DFT code (122 atoms): 6,646 s on 60 vCPUs (Intel Xeon).", "r²SCAN+rVV10 dielectric response of the bulk crystal in our DFT code (20 atoms): 136 s on 16 vCPUs (AMD EPYC)."]}